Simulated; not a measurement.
{"material": "amorphous SiO₂/largely crystalline HfO₂ with an oxide layer of 50% Pb and 50% Ti", "family": "dipole layers between amorphous silica and largely crystalline hafnia", "design": {"dopant": "Ti", "codopant": "Pb", "share": 50}, "added_cations_1e14_per_cm2": {"Pb": 3.63, "Ti": 3.63}, "method": "Learned potentials made this structure. NEP89 quenched the two films, and PET-MAD relaxed them, and then, with every mass set to 25 u, melted the middle of the stack at 5000 K, held it at 3200 K for 4.5 ps, cooled it to 1400 K in 9 ps and then to 100 K, and relaxed it. r²SCAN at 500 eV (PAW, Γ point, dipole correction) then relaxed it for up to 12 steps, towards 0.12 eV/Å. Atoms tagged 0 stayed where the potentials put them, and those tagged 2 moved as one body. The undoped stacks' and crystalline oxides' values were calculated beforehand in the DFT code, with the same PAW files. A threshold shift is the vacuum step of a blank, which is the same stack with a layer of HfO₂, less this stack's.", "check_against_measurements": "This method missed its check: for six elements, differences between mean shifts were 0.32 V off, where 0.25 was allowed and predicting no change gives 0.44. That supports a large change's direction, and not its size. The other quantities are unchecked. No measured shift was compared for Pb. Measured with Ti alone, in other stacks: about +0.25 V for 1 nm of its oxide (Maeng et al., Applied Physics Letters 96, 082905, 2010).", "limits": "There is no silicon channel, gate metal or fixed charge, and the layer was put at the interface by hand. The potentials have no explicit long-range electrostatics. PET-MAD's energies favour large dipoles more than r²SCAN's do, so it probably exaggerates differences between layers. The slab's free faces can set its gap. The melt's height is fixed by an assumed volume for each oxide, which the added thickness mostly repeats.", "note": "This is one small glass. Its step scatters from glass to glass by 0.6 to 1.2 V, depending on the layer, so only the mean of many is a prediction. A state's shares are as the DFT code divides it among the atoms, and another division would give other shares.", "zero_of_the_shifts": "The blank only adds HfO₂ to HfO₂, which should shift nothing, yet its vacuum step lies 0.26 ± 0.05 V from that of the stack with no layer, for an unknown cause. So the zero of these shifts is unsure by about that much, and those from the blank were mostly more negative than the measured ones.", "threshold_shift_of_all_cells_V": {"mean": -0.456, "standard_error": 0.061, "cells": 127, "mean_from_the_stack_with_no_layer": -0.196}, "r2SCAN": {"vacuum_step_hafnia_less_silica_eV": -1.509, "slab_gap_eV": 3.108, "highest_filled_state_shares": {"O": 0.91, "Si": 0.0, "Hf": 0.04, "Pb": 0.04, "Ti": 0.01}, "lowest_empty_state_shares": {"O": 0.21, "Si": 0.0, "Hf": 0.04, "Pb": 0.01, "Ti": 0.75}, "threshold_shift_V": -0.316, "largest_force_left_eV_per_angstrom": 0.473, "dopants": {"Pb": {"effective_coordination_number": 2.85, "oxygen_bond_angstrom": 2.304, "share_of_its_oxygens_on_Si": 0.36, "share_of_its_oxygens_on_Hf": 0.45}, "Ti": {"effective_coordination_number": 4.9, "oxygen_bond_angstrom": 1.918, "share_of_its_oxygens_on_Si": 0.05, "share_of_its_oxygens_on_Hf": 0.84}}, "Si_O_Si_bridges": 46, "oxygens_on_one_Si": 4, "O_O_bonds": 0}, "structure_from_the_learned_potentials": {"cell_angstrom": [10.5, 10.5, 29.0], "elements": "O Si O O O O O O Si Si O O O Si O O O Si O O Si O O O Si Si O Si Si Si Si O O O O O O Si Si O Si O Si O O O O O Si Si O O O Si O O O Si O O Si O Si O O Si Si O O O O O Hf O O O Hf O O O O O O O O O Hf O Hf O O O O O O O Hf O O O O O Hf O Hf O O O Hf O Hf Hf Hf O O O Hf O Hf Hf O O O Hf Hf O Hf O Hf O O Hf O O O Hf O Hf Hf Hf O Hf O O Pb O O O Pb O Pb O O O Pb O Ti Ti Ti O O O Ti O", "tags": "11000011000111110101000110110001100010001001010111000100100101010110100021211122221122221212212211122111121222221212111121122122212211111212211111111111111111111111", "positions_angstrom": [[10.361, 4.069, 11.88], [0.786, 1.119, 9.128], [7.84, 9.416, 5.552], [8.157, 5.403, 7.341], [1.144, 0.239, 5.799], [3.814, 4.537, 5.539], [6.487, 9.006, 10.374], [6.526, 0.989, 9.688], [5.002, 1.686, 6.074], [2.759, 5.348, 6.502], [5.724, 2.92, 5.329], [4.143, 2.186, 12.232], [4.246, 10.148, 9.538], [2.952, 1.237, 12.801], [7.624, 4.9, 11.49], [6.219, 7.039, 12.037], [7.448, 3.324, 8.85], [9.242, 5.097, 11.224], [1.737, 1.59, 7.921], [2.78, 8.184, 10.698], [8.158, 5.497, 5.714], [0.932, 2.723, 5.601], [3.029, 6.828, 5.92], [9.391, 5.008, 9.625], [9.759, 8.162, 11.653], [9.995, 9.21, 8.604], [9.874, 8.598, 10.092], [1.1, 3.117, 11.371], [6.322, 9.556, 6.118], [4.019, 7.942, 6.536], [8.679, 4.283, 8.392], [5.586, 5.792, 9.776], [9.708, 6.536, 11.742], [1.177, 5.092, 6.401], [6.14, 9.698, 7.736], [0.122, 8.522, 5.556], [1.696, 0.807, 18.569], [4.744, 5.787, 8.398], [5.435, 4.437, 5.783], [9.903, 0.354, 8.654], [6.14, 5.61, 11.308], [5.652, 0.36, 5.458], [0.051, 3.935, 6.179], [4.977, 4.674, 11.976], [9.838, 3.474, 7.573], [4.933, 3.115, 9.878], [8.956, 8.503, 7.592], [1.663, 0.08, 9.991], [2.966, 9.749, 10.439], [6.109, 2.393, 8.994], [4.578, 7.365, 7.973], [5.369, 8.294, 5.704], [9.338, 4.465, 5.225], [6.72, 8.604, 11.95], [8.583, 6.984, 5.314], [2.973, 9.179, 6.446], [0.472, 2.383, 10.077], [1.333, 9.26, 6.403], [5.412, 1.902, 7.62], [2.542, 3.873, 11.039], [9.041, 8.372, 5.97], [5.056, 9.956, 15.821], [1.845, 1.586, 6.301], [8.336, 8.693, 12.251], [5.596, 4.886, 7.345], [4.136, 3.474, 11.253], [5.859, 10.044, 9.306], [3.397, 1.702, 5.892], [0.403, 8.642, 12.682], [3.217, 5.222, 8.085], [0.969, 8.95, 7.959], [6.674, 5.241, 5.084], [6.434, 7.75, 23.489], [4.329, 3.228, 15.361], [10.39, 6.012, 23.863], [1.689, 4.106, 18.299], [5.83, 8.111, 16.489], [10.378, 0.255, 15.273], [2.332, 9.508, 23.91], [5.137, 9.499, 23.859], [2.651, 4.252, 22.086], [10.431, 4.263, 21.899], [1.384, 2.527, 20.13], [9.346, 2.415, 20.138], [2.333, 6.002, 23.904], [7.907, 0.753, 22.098], [6.433, 0.751, 23.486], [7.579, 9.504, 23.916], [0.141, 4.171, 19.768], [10.438, 0.755, 21.902], [9.17, 4.562, 18.364], [10.383, 2.515, 23.853], [2.656, 0.753, 22.095], [6.855, 3.056, 16.373], [5.188, 7.745, 21.901], [7.909, 7.758, 22.105], [2.746, 9.459, 18.62], [4.193, 0.836, 18.12], [6.004, 9.461, 13.08], [5.18, 4.249, 21.893], [2.327, 2.507, 23.905], [6.74, 4.804, 18.163], [5.585, 0.873, 19.64], [7.28, 0.804, 18.217], [7.931, 2.831, 17.975], [10.439, 7.769, 21.91], [3.114, 0.879, 14.333], [7.903, 4.259, 22.093], [3.771, 6.002, 22.376], [7.574, 2.504, 23.904], [9.021, 6.008, 22.389], [1.183, 4.256, 23.483], [2.771, 5.863, 18.408], [5.186, 0.746, 21.898], [9.223, 9.544, 20.251], [5.136, 5.995, 23.855], [5.468, 7.826, 19.804], [6.589, 2.667, 19.698], [0.256, 7.674, 19.789], [5.353, 4.482, 16.45], [5.132, 2.503, 23.852], [9.792, 2.284, 17.205], [4.051, 9.471, 20.216], [1.189, 7.758, 23.493], [1.184, 0.756, 23.487], [2.204, 2.076, 16.638], [3.772, 9.503, 22.381], [7.579, 6.0, 23.914], [9.016, 2.508, 22.379], [6.879, 7.655, 18.204], [10.389, 9.516, 23.874], [3.767, 2.503, 22.375], [4.034, 2.458, 20.206], [9.978, 10.324, 17.987], [4.394, 8.073, 18.014], [8.149, 9.454, 18.436], [9.275, 6.032, 20.334], [6.429, 4.252, 23.481], [0.115, 0.699, 19.856], [9.025, 9.508, 22.393], [2.657, 7.755, 22.098], [5.508, 4.366, 19.81], [9.312, 7.564, 18.337], [4.068, 6.074, 20.051], [6.763, 0.382, 14.672], [4.259, 4.05, 18.246], [1.302, 9.415, 20.095], [3.104, 10.301, 12.024], [2.569, 8.064, 12.851], [7.662, 9.124, 16.209], [2.293, 3.97, 15.31], [6.668, 6.123, 20.197], [2.411, 9.898, 16.566], [6.566, 9.549, 19.855], [9.873, 8.682, 15.255], [3.307, 5.632, 16.502], [0.459, 1.018, 16.78], [3.552, 0.656, 16.116], [2.692, 2.488, 18.77], [5.881, 6.337, 15.733], [1.774, 7.68, 18.285], [1.534, 2.018, 12.505], [8.103, 6.084, 18.87], [1.257, 5.909, 19.96]]}, "structure_after_r2SCAN": {"cell_angstrom": [10.5, 10.5, 29.0], "elements": "O Si O O O O O O Si Si O O O Si O O O Si O O Si O O O Si Si O Si Si Si Si O O O O O O Si Si O Si O Si O O O O O Si Si O O O Si O O O Si O O Si O Si O O Si Si O O O O O Hf O O O Hf O O O O O O O O O Hf O Hf O O O O O O O Hf O O O O O Hf O Hf O O O Hf O Hf Hf Hf O O O Hf O Hf Hf O O O Hf Hf O Hf O Hf O O Hf O O O Hf O Hf Hf Hf O Hf O O Pb O O O Pb O Pb O O O Pb O Ti Ti Ti O O O Ti O", "tags": "11000011000111110101000110110001100010001001010111000100100101010110100021211122221122221212212211122111121222221212111121122122212211111212211111111111111111111111", "positions_angstrom": [[10.358, 4.14, 11.834], [0.763, 1.144, 9.115], [7.84, 9.416, 5.552], [8.157, 5.403, 7.341], [1.144, 0.239, 5.799], [3.814, 4.537, 5.539], [6.432, 8.929, 10.295], [6.545, 0.969, 9.68], [5.002, 1.686, 6.074], [2.759, 5.348, 6.502], [5.724, 2.92, 5.329], [4.057, 2.134, 12.169], [4.228, 10.219, 9.572], [2.803, 1.309, 12.773], [7.6, 4.797, 11.467], [6.251, 6.948, 12.001], [7.448, 3.324, 8.85], [9.187, 5.116, 11.201], [1.737, 1.59, 7.921], [2.783, 8.236, 10.667], [8.158, 5.497, 5.714], [0.932, 2.723, 5.601], [3.029, 6.828, 5.92], [9.368, 5.052, 9.608], [9.629, 8.193, 11.645], [9.995, 9.21, 8.604], [9.848, 8.619, 10.1], [1.059, 3.171, 11.278], [6.322, 9.556, 6.118], [4.019, 7.942, 6.536], [8.679, 4.283, 8.392], [5.573, 5.752, 9.769], [9.559, 6.574, 11.738], [1.177, 5.092, 6.401], [6.14, 9.698, 7.736], [0.122, 8.522, 5.556], [0.456, 0.537, 18.212], [4.744, 5.787, 8.398], [5.435, 4.437, 5.783], [9.903, 0.354, 8.654], [6.126, 5.525, 11.29], [5.652, 0.36, 5.458], [0.051, 3.935, 6.179], [4.954, 4.618, 11.962], [9.838, 3.474, 7.573], [4.935, 3.084, 9.878], [8.956, 8.503, 7.592], [1.646, 0.134, 9.999], [2.944, 9.809, 10.471], [6.115, 2.377, 8.996], [4.578, 7.365, 7.973], [5.369, 8.294, 5.704], [9.338, 4.465, 5.225], [6.582, 8.543, 11.88], [8.583, 6.984, 5.314], [2.973, 9.179, 6.446], [0.409, 2.446, 9.996], [1.333, 9.26, 6.403], [5.412, 1.902, 7.62], [2.521, 3.862, 10.952], [9.041, 8.372, 5.97], [3.748, 9.411, 15.416], [1.845, 1.586, 6.301], [8.197, 8.734, 12.23], [5.596, 4.886, 7.345], [4.099, 3.443, 11.229], [5.833, 10.045, 9.297], [3.397, 1.702, 5.892], [0.262, 8.654, 12.716], [3.217, 5.222, 8.085], [0.969, 8.95, 7.959], [6.674, 5.241, 5.084], [5.15, 7.439, 23.164], [2.939, 3.644, 14.476], [9.106, 5.7, 23.537], [0.314, 3.844, 17.948], [4.571, 7.753, 16.252], [9.355, 0.204, 14.891], [1.048, 9.197, 23.585], [3.853, 9.188, 23.534], [1.366, 3.941, 21.761], [9.147, 3.952, 21.574], [0.099, 2.268, 19.794], [8.071, 2.1, 19.818], [1.048, 5.691, 23.578], [6.622, 0.442, 21.773], [5.148, 0.44, 23.161], [6.294, 9.193, 23.59], [-1.204, 3.888, 19.44], [9.153, 0.443, 21.577], [7.808, 4.249, 18.061], [9.098, 2.204, 23.528], [1.372, 0.442, 21.769], [5.272, 2.695, 16.117], [3.903, 7.433, 21.576], [6.625, 7.446, 21.78], [1.464, 9.14, 18.317], [3.025, 0.317, 17.735], [5.631, 9.309, 12.886], [3.896, 3.938, 21.568], [1.042, 2.196, 23.579], [5.387, 4.529, 17.841], [4.345, 0.543, 19.342], [5.99, 0.536, 17.922], [6.52, 2.581, 17.62], [9.155, 7.458, 21.585], [2.859, 1.005, 14.32], [6.619, 3.948, 21.768], [2.486, 5.69, 22.051], [6.289, 2.193, 23.579], [7.737, 5.696, 22.064], [-0.101, 3.945, 23.157], [1.44, 5.597, 18.148], [3.902, 0.435, 21.573], [8.0, 9.246, 19.926], [3.851, 5.684, 23.529], [4.188, 7.516, 19.511], [5.286, 2.383, 19.381], [-1.061, 7.404, 19.476], [3.896, 4.275, 15.991], [3.847, 2.191, 23.526], [8.412, 2.079, 16.781], [2.778, 9.172, 19.899], [-0.096, 7.446, 23.167], [-0.101, 0.445, 23.162], [1.105, 1.832, 16.333], [2.488, 9.192, 22.056], [6.294, 5.689, 23.588], [7.732, 2.197, 22.054], [5.581, 7.292, 17.971], [9.104, 9.204, 23.548], [2.483, 2.192, 22.05], [2.74, 2.088, 19.836], [8.709, 10.128, 17.637], [3.074, 7.716, 17.756], [6.891, 9.158, 18.091], [7.997, 5.717, 20.016], [5.144, 3.94, 23.156], [-1.143, 0.407, 19.538], [7.741, 9.196, 22.068], [1.373, 7.444, 21.772], [4.184, 4.056, 19.463], [8.011, 7.268, 18.059], [2.769, 5.754, 19.752], [5.747, 0.123, 14.73], [2.872, 3.727, 17.906], [0.048, 9.143, 19.769], [2.969, 10.325, 12.073], [2.605, 8.026, 12.816], [6.302, 8.837, 16.1], [0.837, 3.802, 15.01], [5.371, 5.776, 19.94], [1.098, 9.545, 16.146], [5.308, 9.235, 19.523], [9.726, 8.577, 14.912], [1.951, 5.417, 16.234], [-0.809, 0.897, 16.495], [2.427, 0.224, 15.928], [1.375, 2.276, 18.42], [4.641, 6.041, 15.394], [0.442, 7.404, 17.968], [1.39, 2.047, 12.409], [6.76, 5.779, 18.586], [-0.04, 5.62, 19.651]]}, "run_times": ["melt and quench of 2 cells with the learned potential PET-MAD, 64 runs (164 atoms): 3,334 to 6,077 s each on 4 vCPUs (AMD EPYC).", "r²SCAN relaxation, 127 runs (164 atoms): 115 to 1,108 s each on 16 vCPUs (AMD EPYC, Intel Xeon).", "HSE06 single point, 4 runs (164 atoms): 477 to 693 s each on 16 vCPUs (AMD EPYC)."]}